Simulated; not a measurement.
{"formula": "Sr2Au4InSn3", "space_group": "P-4m2", "property": "optical response and colour of a metal", "method": {"name": "r²SCAN", "program": "dft", "known_error": "In our tests on 21 metals, its reflectance near 633 nm missed the measured one by 4 percentage points in the median, but by 19 to 28 in copper, TiN and AuAl₂, and in an earlier test by 38 in VN."}, "notes": ["The spectrum is that of independent particles, without local fields or spin–orbit coupling. The free electrons' damping isn't calculated, but taken as 0.1 eV. The transitions between bands are smeared by 0.1 eV, and their lifetimes, which would smooth peaks and dips, are left out.", "A reflectance is a flat surface's at normal incidence, and the colour is that of its mirror reflection in daylight. They and ε are means over polarisations. The film is free-standing and has that mean ε, and the sunlight is AM1.5G. The sphere is far smaller than the wavelength, and a value for a range is a mean over photon energy.", "r²SCAN puts the filled d bands of Au too high, so any transitions from them begin too low, in a true metal by some tenths of an eV.", "The lowest plasmon is taken as the first energy at which ε₁ rises through zero with an ε₂ under 2, or under 5 if that zero is sharp. The strongest peak of energy loss can lie far higher. Over 8 eV ε₁ often grazes zero, so the plasmon can be many eV wide, and another zero could have counted. Its energy hasn't been tested against measurement."], "values": {"unscreened_plasma_energy_of_free_electrons_eV": 5.33, "least_unscreened_plasma_energy_over_polarisations_eV": 4.93, "polarisation_of_plasmon_and_onset": "across c", "lowest_plasmon_eV": 11.64, "interband_onset_eV": null, "reflectance_percent": {"450 nm": 49, "550 nm": 55, "633 nm": 60, "650 nm": 60}, "permittivity_at_633_nm": {"ε1": -7.1, "ε2": 17}, "interband_ε2": {"0.5 eV": 45, "0.75 eV": 35, "1 eV": 21, "1.25 eV": 18, "1.5 eV": 18, "2 eV": 16, "3 eV": 10, "5 eV": 5.3}, "plasmonic_quality_−ε1/ε2_at_633_nm": 0.41, "colour_CIELAB": {"L*": 80, "a*": 3, "b*": 7, "C*": 7}, "sunlight_absorbed_by_an_opaque_piece_percent": 37, "daylight_through_a_10_nm_film_percent": 32, "width_of_hyperbolic_range_eV": 0.0, "absorption_of_a_small_sphere_in_water_um2_per_um3": {"400 to 700 nm": 22, "700 to 1350 nm": 6.0}, "mean_interband_ε2_from_800_to_2500_nm": 25}, "structure": {"cell": {"a": 4.693, "c": 11.348}, "sites": [["Sr", "2g", 0, 0.5, 0.2395], ["Au", "1a", 0, 0, 0], ["Au", "1b", 0.5, 0.5, 0], ["Au", "2g", 0, 0.5, 0.6351], ["In", "1c", 0.5, 0.5, 0.5], ["Sn", "1d", 0, 0, 0.5], ["Sn", "2g", 0, 0.5, 0.8715]], "relaxed_in": "r²SCAN", "starting_structure": "a calculated one from the Alexandria database"}, "ground_state": {"method": "r²SCAN", "program": "dft", "energy_above_hull_meV_per_atom": 0, "magnetic_order": "none"}, "notes_on_the_results": {"notes": ["The free electrons' plasma energy is 5.33 eV (5.5 across c and 4.9 along c). The plasmon is given for light polarised across c, where the crystal conducts best. With the transitions between bands, the lowest plasmon lies at 11.64 eV, where that polarisation's ε₁ rises through zero and ε₂, with the free electrons' part, is 1.0.", "For light polarised across c, the ε₂ of the transitions between bands is already over 1 at 0.3 eV, the lowest energy that is looked at, so no onset is given. A clear window, in which it stays under 1 just above the plasmon, is looked for only where the plasmon lies under 5 eV.", "At 633 nm, depending on the polarisation, it reflects 63% across c and 54% along c, a contrast of 9 points.", "The absorption of a small sphere of it in water has no strong, clear peak between 0.5 and 5 eV, but rises to 87 μm² per μm³ by 5 eV. The sphere's plasmon needs ε₁ near −3.5 and a small ε₂.", "From 2.31 eV to 2.98 eV, ε₁ is negative for one polarisation and positive for another. But to count as hyperbolic it has to be larger in size than ε₂ in both, and no such range is 0.05 eV wide. Within that stretch it comes nearest at 2.40 eV, where ε is −6.5 + 12i across c and 0.99 + 9.0i along c."]}, "run_times": {"this_property": ["r²SCAN single point with independent-particle optics (10 atoms, 256 k-points, 128-point k-mesh for the optics, 158 bands, k·p interpolation between the k-points): 2.2 min on 4 vCPUs (AMD EPYC)."]}}